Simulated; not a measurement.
{"formula": "ZrO2", "space_group": "P2_1/c", "property": "point defect", "of": {"defect": "interstitial Zr"}, "method": {"name": "r²SCAN supercell at one k-point, searched from several starting structures in PBEsol, corrected for its size, and set against HSE06's band edges", "program": "VASP 6.6.1, with our DFT code for the band edges and the permittivity, and pydefect 0.10.1 for the correction"}, "notes": ["Charges from +4 to 0 were calculated, in a supercell of 72 atoms whose images lie 9.6 Å apart. There, at one mean-value k-point, away from Γ, VASP relaxed 14 defect structures with PBEsol, and then, with r²SCAN, the best at each charge that the defect held. A relaxation stops, often at its first step in the second functional, once it is predicted to gain under 4 meV more in the first or 8 meV in the second, and that gain is counted. One that runs out of steps may have up to 50 meV left. The size correction (after Kumagai and Oba) uses a static permittivity of 17 to 23 by axis.", "The remaining notes are on the crystal's structure and ground state.", "The gap in r²SCAN is typically 20 to 30% too narrow, by our tests."], "caution": "Some of these results are doubtful; see the notes after them.", "values": {"host_band_gap_eV": 5.21, "stable_charges": [4, 3, 2, 1, 0], "further_charges_may_be_stable": true, "transition_levels": [{"charges": "+4/+3", "above_valence_band_eV": 2.81, "below_conduction_band_eV": 2.4}, {"charges": "+3/+2", "above_valence_band_eV": 3.48, "below_conduction_band_eV": 1.73}, {"charges": "+2/+1", "above_valence_band_eV": 3.93, "below_conduction_band_eV": 1.27}, {"charges": "+1/0", "above_valence_band_eV": 4.36, "below_conduction_band_eV": 0.84}], "formation_energy_with_fermi_level_at_valence_band_top_eV": {"+4": -10.16, "+3": -7.35, "+2": -3.87, "+1": 0.06, "0": 4.42}, "formation_energy_with_fermi_level_in_mid_gap_eV": 0.25, "growth_for_these_energies": {"favours_the_defect": "most", "chemical_potentials_from_elements_at_0_K_eV": {"Zr": -0.4}, "in_equilibrium_with": ["solid ZrO (structure by analogy)"]}, "opposite_growth": {"chemical_potentials_from_elements_at_0_K_eV": {"Zr": -9.03}, "in_equilibrium_with": ["O₂ gas at 1000 K and 1 bar"], "adds_to_formation_energy_eV": 8.63}, "unpaired_electrons": {"+4": 0, "+3": 1, "+2": 0, "+1": 1, "0": 0}, "capture_of_a_carrier": {"charge_before": 3, "captures": "hole", "zero_phonon_line_eV": 2.81, "relaxation_energy_eV": 0.81, "mean_phonon_energy_meV": 71, "huang_rhys_factor": 11.4, "classical_barrier_to_nonradiative_capture_eV": 1.24, "emission_peak_if_radiative_eV": 2.0, "emission_width_at_300_K_eV": 0.6}}, "structure": {"cell": {"a": 5.154, "b": 5.226, "c": 5.331, "beta": 99.41}, "sites": [["Zr", "4e", 0.2239, 0.0421, 0.2903], ["O", "4e", 0.0503, 0.7573, 0.0222], ["O", "4e", 0.4311, 0.1671, 0.6554]], "relaxed_in": "r²SCAN", "starting_structure": "a calculated one from the Open Quantum Materials Database"}, "ground_state": {"method": "r²SCAN", "program": "our DFT code", "energy_above_hull_meV_per_atom": 0, "magnetic_order": "none"}, "notes_on_the_results": {"notes": ["Aligned by the mean electrostatic potential, HSE06's valence-band top lies 0.70 eV below r²SCAN's, and its conduction-band bottom 0.36 eV above r²SCAN's, whose gap is 4.15 eV with the supercell's settings. Unless it is said below, a deep level stays put while those edges move, so its depth changes by that edge's shift.", "At a charge of +4, it has 6 O at 1.97 to 2.37 Å. At a charge of +3, with one unpaired electron and 81% of the atoms' spin on two Zr, it has 7 O at 2.04 to 2.46 Å. At a charge of +2, it has 7 O at 2.12 to 2.49 Å and 1 Zr at 2.54 Å. At a charge of +1, with one unpaired electron and 69% of the atoms' spin on two Zr, it has 7 O at 2.13 to 2.48 Å and 1 Zr at 2.57 Å. At a charge of 0, it has 6 O at 2.15 to 2.49 Å and 2 Zr at 2.59 Å.", "From its element at 0 K, whatever else that would form, it costs 0.39 eV less.", "At a charge of +3 the defect can capture a hole from the valence-band top, which frees 2.81 eV. The atoms then move, by 1.6 amu^½ Å in mass-weighted distance, and give 0.81 eV to phonons, so the emission peaks at 2.00 eV. Of that relaxation, 0.29 eV is the correction for the cell's size, mostly for the ions' polarisation beyond it. The motion and its forces are only those within the cell. By the forces that set off that motion, the phonons' mean energy is 71 meV, and so the Huang–Rhys factor is 11. That makes the band 0.56 eV wide at half its height in the cold, and 0.60 eV at 300 K. The two states' parabolas cross 1.2 eV up, which is the classical barrier to capture without light. Any error in HSE06's gap passes into these energies. Stiff modes rule the phonons' mean energy, so the Huang–Rhys factor is a lower bound. The hole is taken from its band's edge, though by this method it first traps itself in this crystal, by 0.36 eV, which would lower the zero-phonon line by as much. In our tests in GaN, this method's emission peaks were 0.15 to 0.9 eV too low.", "Where Zr has a partly filled d or f shell, its levels are less sure, since r²SCAN misplaces such a shell. No run was made at a negative charge, since the search stops where PBEsol shows no level of the defect's own for more electrons, so such a state isn't ruled out.", "O₂ is taken as no richer than at 1000 K and 1 bar, and all else is at 0 K. With the Fermi level less than 2.54 eV above the valence-band top its energy is below zero, so it would form until it had pushed the Fermi level back.", "The size correction reaches 2.7 eV, so the energy at a charge of +4 and +3 is less sure. Each charge's spin was chosen at a k-point that splits degenerate levels, and in PBEsol unless another came close there, so a higher one may be the true one. Only its likeliest places were calculated, so a lower one may have been missed. Only the nearest neighbours are listed, so longer bonds may be left out. HSE06 often makes so wide a gap too narrow, by a few tenths of an eV or, in the widest, by over 2 eV, so levels may lie further from one edge or both than is given, and one just inside the true gap may be missed. The edges' error also passes into the formation energies of charged states, and of those with a shallow or localised carrier.", "The remaining notes are on the crystal's structure and ground state.", "The crystal's relaxation moved far from the starting structure."], "on_the_method": {"known_error": "This sort of defect wasn't checked systematically, but donors' levels deeper than 0.1 eV were 0.4 eV from measured ones on average, and anion vacancies' 0.6 eV; formation energies were 0.5 eV off for Schottky and Frenkel pairs, nearly all in halides, and a like calculation of neutral oxygen vacancies was 0.8 eV off."}}, "run_times": {"this_property": ["Our DFT code, r²SCAN single point (12 atoms, 72 k-points): 22 s on 4 vCPUs (Intel Xeon).", "Our DFT code, HSE06 single point with band energies (12 atoms, 40 k-points, bands at 3 k-points): 31 s on 16 vCPUs (AMD EPYC).", "Our DFT code, r²SCAN single point with band energies (12 atoms, 126 k-points, bands at 4 k-points): 12 s on 4 vCPUs (Intel Xeon).", "Our DFT code, r²SCAN DFPT Γ-point phonons, permittivity and Born charges with their ground state (12 atoms, 72 k-points, further k-points of its own for the field's response): 23 s on 16 vCPUs (AMD EPYC).", "pydefect, finite-size charge corrections, 17 runs: 2 to 3 s each on 4 vCPUs (AMD EPYC), summing to 46 s.", "Its runs, timed or not, include those on the perfect crystal, and any on an element, but not those behind its hull of competing phases."]}}